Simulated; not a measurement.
{"formula": "SrPtSi", "space_group": "P2_13", "property": "surface energy and work function", "of": {"face": "(1 1 1)", "terminations": ["3 Sr, with 3 Pt at 1.05 Å beneath it as cut", "3 Si, with Pt at 0.28 Å beneath it as cut"]}, "method": {"name": "r²SCAN on a slab", "program": "dft", "known_error": "In our r²SCAN tests, work functions were 0.2 eV too low on average and up to 0.7 (37 faces of 16 crystals), and five elements' mean surface energies within 21% of measurement; compounds' are untested."}, "notes": ["The surface stress is rough: in our test on one face of a metal, it went from 0.8 to 1.9 N/m with the mesh and the thickness.", "The cut breaks 13.6 Sr–Si (3.28 to 3.37 Å), 8.2 Sr–Sr (3.99 Å), 5.4 Sr–Pt (3.16 to 3.31 Å) and 4.1 Pt–Si (2.35 Å) bonds per nm², for the two new faces together.", "The slab's two sides differ, so its energy and stress are their means, and any pair of numbers is in the order of the terminations.", "The slab is bare and stoichiometric. A learned potential (PET-OMat) chose its cut and starting positions, from which r²SCAN relaxed it, with its middle held. A reconstruction may have been missed, and no other thickness was tried.", "The values leave out spin–orbit coupling."], "structure": {"cell": {"a": 6.51}, "sites": [["Sr", "4a", 0.1184, 0.1184, 0.1184], ["Pt", "4a", 0.8385, 0.8385, 0.8385], ["Si", "4a", 0.409, 0.409, 0.409]], "relaxed_in": "r²SCAN", "starting_structure": "a calculated one from the Materials Project", "slab": {"atoms": 36, "thickness_A": 11.3, "surface_cell": {"a": 9.21, "b": 9.21, "gamma": 60.0}}}, "values": {"mean_surface_energy_J_per_m2": 1.25, "work_function_eV": [2.39, 4.35], "mean_tensile_surface_stress_averaged_over_directions_N_per_m": 0.4, "outer_atoms_move_out_from_slab_middle_A": [{"Sr": -0.11}, {"Si": -0.14}]}, "ground_state": {"method": "r²SCAN", "program": "dft", "energy_above_hull_meV_per_atom": 0, "magnetic_order": "none"}, "notes_on_the_results": {"notes": ["Another cut of this face gives 1.25 J/m², as the mean of its two sides."]}, "run_times": {"this_property": ["The learned potential PET-OMat, first guess at the structure, which DFT may not use (12 atoms): 15 s on 4 vCPUs (AMD EPYC).", "The learned potential PET-OMat, screening and relaxations of candidate slabs, 3 runs (at most 112 atoms): from 66 s (1 face) to 5.2 min (9 faces) on 16 vCPUs (AMD EPYC), summing to 7.6 min.", "r²SCAN relaxation in a fixed cell, 6 runs (cell with vacuum): from 33 s (36 atoms, 16 k-points, 4 steps) to 3.5 min (36 atoms, 24 k-points, 5 steps) on 16 vCPUs, summing to 8.6 min.", "r²SCAN single point, 8 runs: from 36 s (12 atoms, 810 k-points) to 2.1 min (36 atoms, 54 k-points, cell with vacuum) on 16 vCPUs (AMD EPYC), summing to 8.7 min.", "r²SCAN single point (12 atoms, 648 k-points): 72 s on 4 vCPUs (AMD EPYC).", "Together these used 6.7 vCPU-hours.", "These runs were for 6 cuts of its faces together."]}}